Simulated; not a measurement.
{"formula": "Ba2IrPdGe", "space_group": "P4/nmm", "property": "electric field gradients and quadrupole couplings", "method": {"name": "r²SCAN", "program": "our DFT code", "known_error": "These runs use's own PAW data, which differ from the ground state's."}, "notes": ["The gradients are for atoms at rest. Vzz is the tensor's principal value of largest size. A coupling is the size of eQVzz/h, for the isotope's tabulated quadrupole moment Q (Stone, IAEA, INDC(NDS)-0833, 2021). A site's number counts its element's sites in the structure's order.", "Spin–orbit coupling is left out, which can move the gradients at and beside Ir. In our tests it moved some heavy elements' by next to nothing, and Bi's in Bi₂Se₃ by over half."], "caution": "Some of these results are doubtful; see the notes after them.", "structure": {"origin_choice": 2, "cell": {"a": 4.336, "c": 15.532}, "sites": [["Ba", "2c", 0.25, 0.25, 0.1757], ["Ba", "2c", 0.25, 0.25, 0.5968], ["Ir", "2a", 0.75, 0.25, 0], ["Pd", "2c", 0.25, 0.25, 0.3827], ["Ge", "2c", 0.25, 0.25, 0.9194]], "relaxed_in": "r²SCAN", "starting_structure": "a calculated one from the Alexandria database"}, "values": {"sites": {"Ba1": {"Vzz_1e21_V_per_m2": -10.1, "asymmetry": 0.0, "isotope": "137Ba", "quadrupole_coupling_size_MHz": 57.9, "highest_NQR_line_MHz": 28.9}, "Ba2": {"Vzz_1e21_V_per_m2": 7.2, "asymmetry": 0.0, "isotope": "137Ba", "quadrupole_coupling_size_MHz": 41.1, "highest_NQR_line_MHz": 20.5}, "Ir": {"Vzz_1e21_V_per_m2": 0.73, "asymmetry": 0.0, "Vzz_axis": "along c", "isotope": "191Ir", "quadrupole_coupling_size_MHz": 14.5, "highest_NQR_line_MHz": 7.24}, "Pd": {"Vzz_1e21_V_per_m2": 1.5, "asymmetry": 0.0, "isotope": "105Pd", "quadrupole_coupling_size_MHz": 24.0, "highest_NQR_line_MHz": 7.19}, "Ge": {"Vzz_1e21_V_per_m2": -1.63, "asymmetry": 0.0, "isotope": "73Ge", "quadrupole_coupling_size_MHz": 7.74, "highest_NQR_line_MHz": 1.29}}}, "ground_state": {"method": "r²SCAN", "program": "our DFT code", "energy_above_hull_meV_per_atom": 49, "magnetic_order": "none"}, "notes_on_the_results": {"notes": ["At Ir, a coarser mesh of k-points changes the gradient by 8%.", "By Löwdin's projections in our DFT code, Ir's d orbitals hold 8.08 electrons, and dxy + dx²−y² − (dxz + dyz)/2 − dz² is −0.26, with z along the axis of Vzz. These counts move charge from anions to cations, so they compare only between sites with like neighbours, and to about 0.03 electron. A positive imbalance makes Vzz more positive, but uneven p orbitals, which aren't counted, often outweigh it.", "The gradient at Pd is what is left of large parts that cancel. In our repeats of gradients over 0.3 × 10²¹ V/m² that passed our other checks, our DFT code's and VASP's sizes differed by over a quarter at 3 of 36 sites of Pd.", "The gradient at Ir is less sure than the known error says.", "At Ba1, Ba2, Pd and Ge, a coarser mesh of k-points may change the gradient by up to a quarter, or by 0.04 × 10²¹ V/m² where it is small."]}, "run_times": {"this_property": ["Our DFT code, r²SCAN single point with electric field gradients (10 atoms, 1,350 k-points): 71 s on 4 vCPUs (Intel Xeon).", "Our DFT code, r²SCAN single point with electric field gradients on a coarser k-mesh as a check (10 atoms, 676 k-points): 60 s on 4 vCPUs (Intel Xeon).", "Our DFT code, r²SCAN single point (10 atoms, 288 k-points): 52 s on 4 vCPUs (Intel Xeon).", "Together these used 12 vCPU-minutes."]}}